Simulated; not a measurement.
{"formula": "EuMg5As4", "space_group": "P-3m1", "property": "relaxed structure and formation energy", "method": {"name": "r²SCAN", "program": "dft", "known_error": "On compounds other than oxides and halides in our tests, it missed measured formation enthalpies by 0.06 eV per atom and volumes by 1.6% on average. Its competing phases and elements may have used any of our builds. Put on one zero, their energies agreed within 0.13 meV per atom in nine of ten, but about one magnetic run in fifty ended in another state."}, "notes": ["A learned potential took the relaxation's first steps, and DFT finished it. No distortion of lower symmetry was looked for, except any that an order of spins or orbitals brings, so the crystal may be unstable against one.", "The hull is built from a list of measured and predicted phases of these elements, in the same method. Most of those were relaxed by a learned potential and then loosely by DFT, which in a few left the potential's cell as it was.", "A label such as Mg1 counts that element's sites, in the structure's order.", "Our list of phases has no other structure of this formula, so none was compared.", "r²SCAN can make the volume of a compound of divalent Eu 5% too small.", "r²SCAN can choose the wrong magnetic order in a metal."], "caution": "Some of these results are doubtful; see the notes after them.", "structure": {"cell": {"a": 4.326, "c": 14.002}, "sites": [["Eu", "1a", 0, 0, 0], ["Mg", "1b", 0, 0, 0.5], ["Mg", "2d", "1/3", "2/3", 0.1934], ["Mg", "2d", "1/3", "2/3", 0.6699], ["As", "2d", "1/3", "2/3", 0.3887], ["As", "2d", "1/3", "2/3", 0.8653]], "relaxed_in": "r²SCAN", "before_relaxation": {"source": "a calculated one, made by putting other elements into a structure from the Materials Project or the Crystallography Open Database and relaxing it with the learned potential PET-OMat", "space_group": "P-3m1", "cell": {"a": 4.371, "c": 13.919}, "sites": [["Eu", "1a", 0, 0, 0], ["Mg", "1b", 0, 0, 0.5], ["Mg", "2d", "1/3", "2/3", 0.1932], ["Mg", "2d", "1/3", "2/3", 0.6688], ["As", "2d", "1/3", "2/3", 0.3907], ["As", "2d", "1/3", "2/3", 0.8675]]}}, "values": {"formation_energy_eV_per_atom": -0.954, "energy_above_hull_meV_per_atom": 19, "cohesive_energy_eV_per_atom": 3.18, "band_gap_eV": 0.0, "states_at_fermi_level_per_eV_per_atom": 0.07, "unenhanced_sommerfeld_coefficient_mJ_per_K2_per_mol_of_atoms": 0.16, "density_g_per_cm3": 4.19, "volume_Å3_per_atom": 22.69, "magnetic_order": "ferromagnetic", "kind_of_order_is_decided_in_this_method": false, "net_moment_μB_per_formula_unit": 7.0, "dimensions_of_bonding": 3, "is_polar": false, "nearest_neighbours_Å": {"Mg–As": 2.63, "Eu–As": 3.13}, "neighbours": {"Eu": "6 As at 3.13 Å and 6 Mg at 3.68 Å [EuAs₆ octahedron]", "Mg1": "6 As at 2.94 Å [MgAs₆ octahedron, angles 85 to 95°]", "Mg2": "4 As (3 at 2.63 and 1 at 2.73 Å), 3 Mg at 3.15 Å and 3 Eu at 3.68 Å [MgAs₄ tetrahedron]", "Mg3": "4 As (3 at 2.63 and 1 at 2.74 Å) [MgAs₄ tetrahedron]", "As1": "7 Mg (3 at 2.63, 1 at 2.73 and 3 at 2.94 Å)", "As2": "4 Mg (3 at 2.63 and 1 at 2.74 Å) and 3 Eu at 3.13 Å"}, "lowest_mixture_of_other_formulas": [{"formula": "Mg3As2", "space_group": "Ia-3", "share_of_atoms": 0.5, "formation_energy_eV_per_atom": -0.794, "structure_is_from": "the Materials Project"}, {"formula": "EuMg2As2", "space_group": "P-3m1", "share_of_atoms": 0.5, "formation_energy_eV_per_atom": -1.151, "structure_is_from": "the Materials Project"}], "energy_above_that_mixture_meV_per_atom": 19}, "notes_on_the_results": {"notes": ["The states at the Fermi level are averaged over about 0.1 eV. Its bands overlap so little that this average may be what gives it most of them, so they and the Sommerfeld coefficient are only rough.", "Through its 6 As, Eu shares edges with 6 Eu and 6 Mg, and corners with 12 Mg. Through its 6 As, Mg1 shares edges with 12 Mg, and corners with 12 Mg (Mg–As–Mg 122 to 166°). Through its 4 As, Mg2 shares edges with 3 Eu and 3 Mg, and corners with 3 Eu and 9 Mg (Mg–As–Mg 111 to 122°). Through its 4 As, Mg3 shares edges with 6 Mg, and corners with 3 Eu and 9 Mg (Mg–As–Mg 111 to 166°).", "The formation energy is relative to distorted bcc Eu (antiferromagnetic in r²SCAN), hcp Mg and black As (not its usual form).", "The magnetic order is undecided, since the lowest states are too close to rank with confidence.", "Any gap is under 0.05 eV, as the valence and conduction bands touch or nearly do. They are at most 0.01 eV apart. r²SCAN puts europium's filled 4f states too high, which often closes a gap, and then makes its magnetic order unreliable. In that functional the crystal's electrons nearly fill whole bands, so the real one may well be a semiconductor."]}, "run_times": {"relaxation_and_ground_state": ["r²SCAN single point, 4 runs (10 atoms, spin-polarised): from 6 s (54 k-points) to 10 s (288 k-points, light settings) on 4 vCPUs (AMD EPYC), summing to 34 s.", "r²SCAN single point, 8 runs (spin-polarised): from 10 s (10 atoms, 400 k-points, light settings) to 76 s (40 atoms, 100 k-points, light settings) on 16 vCPUs (Intel Xeon), summing to 4.4 min.", "r²SCAN relaxation, 2 runs (10 atoms, spin-polarised): 11 s (225 k-points, 2 steps) and 17 s (144 k-points, 5 steps) on 16 vCPUs (Intel Xeon).", "r²SCAN single point with band energies, 4 runs (10 atoms, 576 k-points, spin-polarised): from 20 s (bands at 19 k-points) to 39 s (bands at 438 k-points) on 16 vCPUs (Intel Xeon), summing to 2.0 min.", "Together these used 1.9 vCPU-hours."]}}